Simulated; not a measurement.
{"series": "cyclo[C(CHC)CCCHCHCH]* → CCHCHCHC(C)CHC*, on the clean faces of conductors", "what_changes": "the face", "about": "These values are gathered from the members' own records, and the series may have further members that aren't given here. A pair of members is compared in the methods that have both. The methods disagree on it if two put it in opposite orders, each by more than any stated margin, and it's otherwise too close to tell if one is within that margin. Signs are counted likewise. A percentage is null where the mean size is within the margin. Agreement between methods doesn't show that they're right.", "quantities": [{"quantity": "the reaction's energy, in eV", "methods_and_checks": ["Plane-wave PAW DFT. rev-vdW-DF2 made the structures and vibrations, from starts that learned potentials proposed, and r²SCAN+rVV10, optB88-vdW and RPBE are single points on those structures. optB88-vdW is close kin to rev-vdW-DF2, so their agreement shows little, and RPBE has no dispersion, so it binds large fragments too weakly. A star marks what is adsorbed. Each fragment is alone in its cell on a clean face, where a film that grows is crowded and rough. Energies are electronic, with no zero-point energy unless they say so. Against 9 binding energies of H, O and small molecules on Ru, Rh and Ir, derived from measurements, the mean absolute error was 0.33 eV (29% of the mean size) in rev-vdW-DF2, 0.49 (43%) in r²SCAN+rVV10, 0.33 (29%) in optB88-vdW and 0.29 (25%) in RPBE. In rev-vdW-DF2, all of them were too strong. RPBE's error is mostly that of NH₃ and two alkanes, which it binds too weakly or not at all. In rev-vdW-DF2, 7 differences between them of over 0.2 eV (0.61 on average) were 25% off, and 100% had the right sign. So rev-vdW-DF2 missed our pass mark (0.2 eV and 25%, with differences under 50% off and 85% right in sign). Trends between faces are barely tested. No measured case had a halogen, a precursor or a large ligand, or was on Mo or a compound."], "members": [{"member": "Ru(0001)", "rev-vdW-DF2": -0.3, "r²SCAN+rVV10": -0.38, "optB88-vdW": -0.2, "RPBE": -0.1}, {"member": "Ru(10-11)", "rev-vdW-DF2": -0.38, "r²SCAN+rVV10": -0.47, "optB88-vdW": -0.25, "RPBE": -0.36}], "agreement": {"margin": 0.05, "all methods but RPBE": {"on_each_member's_sign": {"agree": 2, "disagree": 0}, "on_each_pair's_order": {"agree": 0, "disagree": 0, "too_close_to_tell": 1}}, "all methods": {"on_each_member's_sign": {"agree": 2, "disagree": 0}, "on_each_pair's_order": {"agree": 0, "disagree": 0, "too_close_to_tell": 1}}, "r²SCAN+rVV10 against rev-vdW-DF2": {"on_each_member's_sign": {"agree": 2, "disagree": 0}, "on_each_pair's_order": {"agree": 1, "disagree": 0}, "mean_difference": -0.085, "mean_absolute_difference_as_percent_of_the_mean_size": 25.0, "mean_absolute_difference_in_changes_between_members_as_percent_of_their_mean_size": 12.5}, "optB88-vdW against rev-vdW-DF2": {"on_each_member's_sign": {"agree": 2, "disagree": 0}, "on_each_pair's_order": {"agree": 0, "disagree": 0, "too_close_to_tell": 1}, "mean_difference": 0.115, "mean_absolute_difference_as_percent_of_the_mean_size": 33.8, "mean_absolute_difference_in_changes_between_members_as_percent_of_their_mean_size": 37.5}, "RPBE against rev-vdW-DF2": {"on_each_member's_sign": {"agree": 2, "disagree": 0}, "on_each_pair's_order": {"agree": 1, "disagree": 0}, "mean_difference": 0.11, "mean_absolute_difference_as_percent_of_the_mean_size": 32.4, "mean_absolute_difference_in_changes_between_members_as_percent_of_their_mean_size": 225.0}}}, {"quantity": "the barrier, as the rise from the reactants to the highest of them, the top and the products, in eV", "methods_and_checks": ["Plane-wave PAW DFT. rev-vdW-DF2 made the structures and vibrations, from starts that learned potentials proposed, and r²SCAN+rVV10, optB88-vdW and RPBE are single points on those structures. optB88-vdW is close kin to rev-vdW-DF2, so their agreement shows little, and RPBE has no dispersion, so it binds large fragments too weakly. A star marks what is adsorbed. Each fragment is alone in its cell on a clean face, where a film that grows is crowded and rough. Energies are electronic, with no zero-point energy unless they say so. Against 15 barriers of small molecules on Ru, Rh, Ir and NiAl, derived from measurements (three are those of functionals that match molecular beams, one of them RPBE), the mean absolute error was 0.41 eV (46% of the mean size) in rev-vdW-DF2, 0.50 (55%) in r²SCAN+rVV10, 0.35 (39%) in optB88-vdW and 0.16 (18%) in RPBE. On average rev-vdW-DF2 put the 7 from the gas 0.56 eV (77%) too low, the 5 splittings on the surface 0.29 eV (31%) too low and the 3 recombinations 0.28 eV (22%) too high. In rev-vdW-DF2, 29 differences between them of over 0.2 eV (0.87 on average) were 58% off, and 86% had the right sign. So rev-vdW-DF2 missed our pass mark (0.2 eV and 25%, with differences under 50% off and 85% right in sign). RPBE met it. Trends between faces are barely tested. No measured case had a halogen, a precursor or a large ligand, or was on Mo or a silicide."], "members": [{"member": "Ru(0001)", "rev-vdW-DF2": 0.93, "r²SCAN+rVV10": 0.96, "optB88-vdW": 0.99, "RPBE": 0.96}, {"member": "Ru(10-11)", "rev-vdW-DF2": 1.23, "r²SCAN+rVV10": 1.34, "optB88-vdW": 1.09, "RPBE": 0.73}], "agreement": {"margin": 0.05, "all methods but RPBE": {"on_each_member's_sign": {"agree": 2, "disagree": 0}, "on_each_pair's_order": {"agree": 1, "disagree": 0}}, "all methods": {"on_each_member's_sign": {"agree": 2, "disagree": 0}, "on_each_pair's_order": {"agree": 0, "disagree": 1}}, "r²SCAN+rVV10 against rev-vdW-DF2": {"on_each_member's_sign": {"agree": 2, "disagree": 0}, "on_each_pair's_order": {"agree": 1, "disagree": 0}, "mean_difference": 0.07, "mean_absolute_difference_as_percent_of_the_mean_size": 6.5, "mean_absolute_difference_in_changes_between_members_as_percent_of_their_mean_size": 26.7}, "optB88-vdW against rev-vdW-DF2": {"on_each_member's_sign": {"agree": 2, "disagree": 0}, "on_each_pair's_order": {"agree": 1, "disagree": 0}, "mean_difference": -0.04, "mean_absolute_difference_as_percent_of_the_mean_size": 9.3, "mean_absolute_difference_in_changes_between_members_as_percent_of_their_mean_size": 66.7}, "RPBE against rev-vdW-DF2": {"on_each_member's_sign": {"agree": 2, "disagree": 0}, "on_each_pair's_order": {"agree": 0, "disagree": 1}, "mean_difference": -0.235, "mean_absolute_difference_as_percent_of_the_mean_size": 24.5, "mean_absolute_difference_in_changes_between_members_as_percent_of_their_mean_size": 176.7}}}]}